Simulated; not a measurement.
{"formula": "SrCoCl4", "space_group": "I4_1/a", "property": "magnetic ordering temperature, exchange couplings and magnons", "method": {"name": "r²SCAN+U+rVV10 (U = 2.3 eV on Co) fit to collinear orders' energies, with a classical Monte Carlo", "program": "The DFT code and UppASD 6.0.2", "known_error": "On oxides and fluorides with a U it was mostly too low, and came within a quarter of the measured ordering temperature for 7 of 9 in our first test but only 1 of 11 in a second, where it gave 0.1 to 2 times the measured one, and it was far too high for a ferromagnetic iodide."}, "notes": ["The couplings are from the energies of collinear orders, with the relaxed crystal held. 12 runs were made, in cells of up to 24 atoms. The k-meshes have 16 to 32 points.", "The magnons are from linear spin-wave theory without anisotropy.", "The Curie–Weiss temperature is much rougher than an ordering temperature, and can have the wrong sign where couplings compete.", "A coupling's neighbours are the number of such pairs that an atom of its first site has, on average.", "With the same couplings, quantum spins S would have mean-field and Curie–Weiss temperatures (S + 1)/S times as large as these classical ones.", "With a U the couplings and magnons may still be too strong. Classical spins order too low, which can hide that in the temperature.", "The remaining notes are on the crystal's structure and ground state.", "In our tests on five chlorides and bromides, the gap in r²SCAN with a U was up to 1.5 eV too narrow.", "r²SCAN+U+rVV10 can choose the wrong magnetic order, or give one to a crystal that really has none."], "values": {"neel_temperature_K": 6.8, "mean_field_temperature_K": 8.6, "curie_weiss_temperature_K": -9.0, "model_keeps_the_order": true, "magnon_bandwidth_meV": 1.5, "fastest_magnon_speed_km_per_s": 1.0, "slowest_magnon_speed_km_per_s": 0.82, "mean_spins_with_what_they_induce_μB": {"Co": 3.0}, "chief_couplings": [{"pair": "Co–Co", "distance_Å": 4.81, "neighbours": 4, "spins": "opposed", "J_meV": -0.16}, {"pair": "Co–Co", "distance_Å": 6.49, "neighbours": 4, "spins": "parallel", "J_meV": -0.01}, {"pair": "Co–Co", "distance_Å": 8.08, "neighbours": 4, "spins": "opposed", "J_meV": -0.41}, {"pair": "Co–Co", "distance_Å": 8.46, "neighbours": 8, "spins": "parallel", "J_meV": 0.0}, {"pair": "Co–Co", "distance_Å": 9.18, "neighbours": 4, "spins": "parallel", "J_meV": 0.0}]}, "structure": {"origin_choice": 2, "cell": {"a": 6.491, "c": 14.219}, "sites": [["Sr", "4a", 0, 0.25, 0.125], ["Co", "4b", 0, 0.25, 0.625], ["Cl", "16f", 0.16, 0.0075, 0.2921]], "relaxed_in": "r²SCAN+U+rVV10 (U = 2.3 eV on Co)", "starting_structure": "a calculated one, made by putting other elements into a structure from the Materials Project or the Crystallography Open Database and relaxing it with the learned potential PET-OMat"}, "ground_state": {"method": "r²SCAN+U+rVV10", "program": "dft", "energy_above_hull_meV_per_atom": 24, "magnetic_order": "antiferromagnetic"}, "notes_on_the_results": {"notes": ["They are fitted to E = −Σ J e·e over pairs of unit vectors, so a positive J favours parallel spins. There are 5 couplings, out to 9.2 Å, which take in those of longer bonds. The fit has no separate term for one bond within that reach, at 8.08 Å, so its coupling is either missing or taken in by others. The fit misses the energies by 0.00 meV per spin, where those energies span 2.3 meV per spin.", "All of one atom's couplings add up to: Co +2.23 meV. In such a sum each counts as positive where it favours this order. In the model, parallel spins lie 2.3 meV per spin above this order, with the structure held.", "In the model this order is stable against every small turn, so no spiral, canting or other order lies lower."]}, "run_times": {"this_property": ["r²SCAN+U+rVV10 single point, 4 runs (spin-polarised): from 15 s (12 atoms, 32 k-points) to 49 s (24 atoms, 16 k-points) on 4 vCPUs (Intel Xeon), summing to 2.1 min.", "r²SCAN+U+rVV10 single point, 8 runs (24 atoms, spin-polarised): from 11 s (16 k-points) to 32 s (18 k-points) on 16 vCPUs (Intel Xeon), summing to 2.6 min.", "UppASD, classical Heisenberg Monte Carlo temperature scan with the model's ground state and spin waves (2 spins and 24 couplings per cell, supercells of some thousands of spins): 24 s on 16 vCPUs (AMD EPYC).", "Together these used 56 vCPU-minutes."]}}